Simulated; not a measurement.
{"step": "HCOOH* → COOH* + H*", "covered_by": "F*, 12 in the cell, or 10.7 a nm²", "face": "Mo(110)", "about": "Part of a network of reactions for the thermal atomic layer deposition of Mo on itself. The slab was cut from the crystal at rev-vdW-DF2's lattice (a = 3.149 Å), and is 6.7 Å thick, with its lowest 50% of atoms held. In rev-vdW-DF2's tests of this slab with Cl, CO and an adatom, a finer k-mesh than the energies' moved an energy of adsorption by up to 0.03 eV (1.5%), a wider cell (where the site was the same) by 0.02 eV (0.8%), and more held layers by 0.02 eV (0.9%), where the percentages are of those energies' mean size. ", "method": "Plane-wave PAW DFT in our DFT code. rev-vdW-DF2 made the structures and vibrations, from starts that learned potentials proposed, and r²SCAN+rVV10, optB88-vdW and RPBE are single points on those structures. optB88-vdW is close kin to rev-vdW-DF2, so their agreement shows little. RPBE has no dispersion, so it binds large fragments too weakly, to the slab and to each other. A star marks what is adsorbed. Energies are electronic, with no zero-point energy unless they say so. PET-MAD ran with D3 dispersion. The slab is Mo64, with its lowest 32 atoms held, in a cell of 1.12 nm² by 22.5 Å, with a dipole correction. Its k-mesh is 2×2 shifted for structures and 3×3 for energies, which are extrapolated from a Gaussian smearing of 0.2 eV. Each energy had a search for lower electronic states. rev-vdW-DF2's also tested for a magnet, and the other methods have spin only where it found one. In a bond or a structure the slab's atoms are marked (s) and the layer's (l), and z is from the slab's highest atom under the layer alone. Atoms count as bonded within 1.22 times the sum of their covalent radii plus 0.1 Å, and hollows of different stacking aren't told apart. Wavenumbers are with the slab held still, so by the reduced mass the stretch of a bond to one of its atoms is too low, by up to about half where that atom is much the lighter. The layer is held still too, so the stretch of a heavy atom's bond to one of its light atoms can be several times too low. The layer's copies are spectators, and whatever the equation names is added to them. Every structure has that same count, which stay whole on the slab but are arranged anew, and its energy is taken against the layer alone, as its own search arranged it, which needn't be the lowest way. What is added can squeeze the spectators into the rest of a small cell, which can cost more than on a wide face at this coverage. Only a metal atom that is added, bare or in a complex, may bond to spectators, and not if one of its ligands is their like. Any other bond to one counts as another species, and so as another step. Whether such a layer would form, or last at a process's temperature, isn't tested here. Each reactant and product is at its lowest found, in a cell of its own with the whole layer.", "the_layer_alone_in_rev-vdW-DF2": {"copies_by_their_bonds": {"F to 3 Mo": 8, "F to 2 Mo": 4}}, "search": "The learned potential PET-MAD began 18 scans and 40 guesses with the bonds half made, tried tops in 64 further arrangements of the spectators, and refined the lowest. DFT tried 3 of its lowest paths, and a lower one may exist. Moves between sites, of the spectators too, are taken to be faster than the step.", "known_errors": ["Against 15 barriers of small molecules on Ru, Rh, Ir and NiAl, derived from measurements (three are those of functionals that match molecular beams, one of them RPBE), the mean absolute error was 0.41 eV (46% of the mean size) in rev-vdW-DF2, 0.50 (55%) in r²SCAN+rVV10, 0.35 (39%) in optB88-vdW and 0.16 (18%) in RPBE. On average rev-vdW-DF2 put the 7 from the gas 0.56 eV (77%) too low, the 5 splittings on the surface 0.29 eV (31%) too low and the 3 recombinations 0.28 eV (22%) too high. In rev-vdW-DF2, 29 differences between them of over 0.2 eV (0.87 on average) were 58% off, and 86% had the right sign. So rev-vdW-DF2 missed our pass mark (0.2 eV and 25%, with differences under 50% off and 85% right in sign). RPBE met it. Trends between faces are barely tested. No measured case had a halogen, a precursor or a large ligand, or was on Mo or a silicide.", "That check is of clean faces. Among spectators only two values were checked, water's binding among O on Ru and CO's barrier to burning among O on Rh (with 0.44 of a layer, against the measured 0.5), and the mean absolute error was 0.18 eV (20% of the mean size) in rev-vdW-DF2, 0.33 (37%) in r²SCAN+rVV10, 0.18 (21%) in optB88-vdW and 0.27 (30%) in RPBE. These are too few for a pass.", "A lower arrangement may exist. A fragment that is no step's reactant has seldom had such a start.", "Of 161 random states and tops on covered faces, a search twice as long from another seed found one lower by over 0.1 eV for 29 (18%), by 1.12 eV at most, and only a higher one for 25. It found one for 1 of the 2 that had none.", "In 14 random cases with no spin in the narrower cells, VASP's r²SCAN+rVV10 gave the saddles' heights over their two ends within 0.008 eV of this program's on average (1.0% of their mean size), and 0.04 eV at worst."], "outcome": "The top is a saddle that was converged on DFT's forces, with a negative curvature along its mode. DFT relaxations from its two sides gave the structures before and after it. Those could stop at 0.05 eV/Å, so either may be a shelf and no true minimum.", "top_above_the_reactants_eV": {"covered": {"rev-vdW-DF2": 0.46, "r²SCAN+rVV10": 0.45, "optB88-vdW": 0.51, "RPBE": 0.41, "range": "0.10 eV, 22% of their mean size (0.06 eV without RPBE)"}, "clean": {"rev-vdW-DF2": 0.42, "r²SCAN+rVV10": 0.41, "optB88-vdW": 0.49, "RPBE": 0.29}}, "top_above_the_free_molecule_eV": {"covered": {"rev-vdW-DF2": -0.95, "r²SCAN+rVV10": -1.24, "optB88-vdW": -0.89, "signs": "differ, but only by RPBE's"}, "clean": {"rev-vdW-DF2": -1.27, "r²SCAN+rVV10": -1.53, "optB88-vdW": -1.23, "RPBE": -0.38}}, "top_above_the_products_eV": {"covered": {"rev-vdW-DF2": 1.05, "r²SCAN+rVV10": 1.0, "optB88-vdW": 1.03, "RPBE": 1.18, "range": "0.18 eV, 17% of their mean size (0.05 eV without RPBE)"}, "clean": {"rev-vdW-DF2": 0.84, "r²SCAN+rVV10": 0.94, "optB88-vdW": 0.83, "RPBE": 0.79}}, "reaction_energy_eV": {"covered": {"rev-vdW-DF2": -0.59, "r²SCAN+rVV10": -0.55, "optB88-vdW": -0.52, "RPBE": -0.78, "range": "0.26 eV, 43% of their mean size (0.07 eV without RPBE)", "signs": "agree"}, "clean": {"rev-vdW-DF2": -0.42, "r²SCAN+rVV10": -0.53, "optB88-vdW": -0.34, "RPBE": -0.51}}, "rise_of_the_top_from_the_clean_face_eV": {"rev-vdW-DF2": 0.32, "r²SCAN+rVV10": 0.29, "optB88-vdW": 0.34, "signs": "agree"}, "rates": {"about": "By transition-state theory, at kT/h over the highest in free energy of the top and the two sides, with no tunnelling, diffusion or count of equivalent paths. Where two fragments meet, a constant is per site, and is to be multiplied by both coverages. The adsorbate's atoms vibrate harmonically on a rigid slab, with imaginary modes and those under 50 cm⁻¹ raised to that, which understates the entropy of what is loosely bound. They leave out the layer's own vibrations and the entropy of its arrangements.", "°C": [200, 300, 400], "forward": {"rev-vdW-DF2_zero_point_change_to_the_top_eV": -0.11, "rev-vdW-DF2_prefactor_over_the_top_at_300_°C_per_s": "6.5e+12", "log10_rate_constant_per_s": {"rev-vdW-DF2": [9.1, 9.7, 10.2], "r²SCAN+rVV10": [9.1, 9.8, 10.3], "optB88-vdW": [8.5, 9.3, 9.8], "RPBE": [9.6, 10.2, 10.6], "range": [1.1, 0.9, 0.8], "range_without_RPBE": [0.6, 0.5, 0.5]}}, "backward": {"rev-vdW-DF2_zero_point_change_to_the_top_eV": 0.0, "rev-vdW-DF2_prefactor_over_the_top_at_300_°C_per_s": "4.7e+12", "log10_rate_constant_per_s": {"rev-vdW-DF2": [1.5, 3.5, 4.8], "r²SCAN+rVV10": [2.0, 3.9, 5.2], "optB88-vdW": [1.7, 3.6, 5.0], "RPBE": [0.0, 2.3, 3.8], "range": [2.0, 1.6, 1.4], "range_without_RPBE": [0.5, 0.4, 0.4]}}, "from_the_gas": {"about": "Of an ideal gas that is trapped at every collision, and then either leaves or takes this step, on 15 sites a nm². It assumes a free way to where the path begins, which may be a ready hole in the layer, so the real chance may be orders of magnitude lower.", "collisions_per_site_and_s_at_10_Pa": [12000.0, 11000.0, 10000.0], "log10_chance_per_collision_if_the_way_in_is_free": {"rev-vdW-DF2": [0.0, 0.0, 0.0], "r²SCAN+rVV10": [0.0, 0.0, 0.0], "optB88-vdW": [0.0, 0.0, 0.0], "RPBE": [-4.9, -4.8, -4.8], "range": [4.9, 4.8, 4.8], "range_without_RPBE": [0.0, 0.0, 0.0]}}}, "in_rev-vdW-DF2": {"apart": {"HCOOH*": "O to 2 Mo; C to 3 Mo; O to 1 Mo", "H*": "H to 3 Mo", "COOH*": "O to 3 Mo; C to 3 Mo"}, "along_the_path": {"before": {"eV_against_the_top_on_the_structures_mesh": 0.0, "parting_C2–H3_Å": 1.28, "bonded": "O to 2 Mo; C to 2 Mo; H to 1 Mo"}, "top": {"eV_against_the_top_on_the_structures_mesh": 0.0, "parting_C2–H3_Å": 1.38, "bonded": "O to 2 Mo; C to 2 Mo; H to 1 Mo"}, "after": {"eV_against_the_top_on_the_structures_mesh": -0.53, "parting_C2–H3_Å": 2.37, "bonded": "O to 2 Mo; C to 3 Mo; H to 2 Mo"}}, "at_the_top": {"bonds_to_the_slab_Å": {"O1–Mo(s)": [2.18, 2.18], "C2–Mo(s)": [2.14, 2.62], "H3–Mo(s)": [1.82]}, "own_bonds_Å": {"O1–C2": 1.35, "C2–H3": 1.38, "C2–O4": 1.34, "O4–H5": 0.98}, "bader_charge_e": -0.74, "bader_charges_e": {"O1": -1.06, "C2": 0.86, "H3": -0.08, "O4": -1.06, "H5": 0.6}, "work_function_eV": {"the_layer_alone": 5.59, "with_it": 5.67}, "wavenumbers_cm-1": "241i 135 181 286 306 390 554 619 704 893 1015 1198 1290 1665 3489", "to_the_nearest_spectators_Å": ["H5–F(l) 2.09", "O1–F(l) 2.74", "O1–F(l) 2.74"], "structure_Å": "O1 0.00 0.00 1.69; C2 -0.28 1.33 1.71; H3 0.96 1.93 1.62; O4 -0.88 1.71 2.84; H5 -1.12 2.66 2.78; Mo(s) -1.32 -0.37 0.00; Mo(s) 1.35 -0.39 0.02; Mo(s) 0.39 2.30 -0.08; F(l) -1.67 4.36 1.70; F(l) 2.71 -0.43 1.65; F(l) -2.64 -0.71 1.61"}}, "doubts": ["The barrier to getting through the layer from the gas has no estimate here, and may be what limits this step."], "run_times": ["a search for a fragment's layers with the learned potential PET-MAD (90 atoms): 5,253 s on 16 vCPUs (AMD EPYC).", "anneals by molecular dynamics, and relaxations with a learned potential, and not DFT (76 atoms): 202 s on one shared H100.", "relaxations with a learned potential, and not DFT (76 atoms): 2 s on one shared H100.", "rev-vdW-DF2 relaxation of a slab in our DFT code, 5 runs (76 atoms): 44 to 78 s each on 16 vCPUs (AMD EPYC).", "rev-vdW-DF2 single point on a slab in our DFT code, with a search for lower electronic states, 3 runs (76 to 81 atoms): 23 to 336 s each on 16 vCPUs (AMD EPYC).", "a search for a fragment's poses with the learned potential PET-MAD (69 atoms): 295 s on 16 vCPUs (AMD EPYC).", "a search for a step's saddles with the learned potential PET-MAD, 2 runs (69 to 81 atoms): 465 to 1,871 s each on 16 vCPUs (AMD EPYC, Intel Xeon).", "a search for a fragment's poses among spectators with the learned potential PET-MAD (81 atoms): 370 s on 16 vCPUs (AMD EPYC).", "rev-vdW-DF2 search for a saddle and its ends in our DFT code, with the learned potential PET-MAD choosing the steps (81 atoms): 947 s on 16 vCPUs (AMD EPYC).", "r²SCAN+rVV10 single point on a slab in our DFT code, with a search for lower electronic states, 2 runs (76 to 81 atoms): 129 to 183 s each on 16 vCPUs (AMD EPYC, Intel Xeon).", "optB88-vdW single point on a slab in our DFT code, with a search for lower electronic states, 2 runs (76 to 81 atoms): 45 to 59 s each on 16 vCPUs (AMD EPYC).", "RPBE single point on a slab in our DFT code, with a search for lower electronic states, 2 runs (76 to 81 atoms): 31 to 122 s each on 16 vCPUs (AMD EPYC, Intel Xeon).", "rev-vdW-DF2 force constants of an adsorbate by finite differences in our DFT code (81 atoms): 541 s on 16 vCPUs (AMD EPYC)."]}